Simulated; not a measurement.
{"material": "Si₀.₀₃₁₂₅Ge₀.₉₆₈₇₅/AlAs₀.₅₆₂₅P₀.₄₃₇₅ on GaAs(110)", "family": "junctions between semiconductors of different families", "design": {"substrate": "GaAs", "face": "110", "first": "Si0.03125Ge0.96875", "second": "AlAs0.5625P0.4375"}, "junction": "Si₀.₀₃₁₂₅Ge₀.₉₆₈₇₅/AlAs₀.₅₆₂₅P₀.₄₃₇₅ on GaAs(110)", "substrate": "GaAs", "face": "110", "method": "VASP. Each layer is strained to the substrate's lattice and relaxed in r²SCAN+rVV10. Its band edges are HSE06's, plus the shift that spin–orbit coupling gives the valence edge in r²SCAN. A superlattice of the two, relaxed in r²SCAN, lines them up. An alloy's conduction edge is the centre of its lowest unfolded valley. Its valence edge comes from the centre of its cell's three top levels, split again by the standard three-band formula, with its parents' calculated splitting under this strain and the cell's own strength of spin–orbit coupling.", "check_against_measurements": {"summary": "Against 14 measured junctions between families, the barrier for holes missed by 0.38 eV on average and by up to 0.75. Ten have germanium or its tin alloy as one side, six of them from one laboratory, and all ten steps came out too large in size. Only two join a III–V to a II–VI, and both came out about 0.2 eV too small. The other two, with silicon and copper chloride, came out 0.6 eV too small, and silicon-rich layers were left out of these rules after that was seen. Ten were measured on (001), where the offset depends on the interface's make-up, and all were calculated on (110). Barriers for electrons missed by 0.34 on average, their changes were no better than predicting none, and the gaps weren't scored.", "properties": {"barrier for holes": {"bar": "missed, with values 0.38 eV off on average against a bar of 0.34, though its error in a change is 0.17 where predicting no change has 0.49", "least_change_taken_as_resolved": "0.65 eV"}}, "failed": {"barrier for electrons": "an error in a change of 0.34 eV, against a bar of 0.17 and 0.33 for predicting no change"}}, "limits": "The atoms are at rest and the interfaces abrupt. Each layer is taken as coherent and uniform, whether or not it could be grown so. This method's gaps are mostly too small, by up to about 0.3 eV in cubic III–V compounds, 0.5 in cubic II–VI ones and 0.9 in ZnO, so it can close a narrow gap that is really open. Real interfaces between families mix and dope each other, which is left out. Against the centre of the top levels in cells of 256 atoms, in r²SCAN without spin–orbit coupling, an alloy's valence edge was mostly within 0.04 eV, but up to 0.12 too low in alloys of very unlike anions, whose highest, partly localised level lay up to 0.18 above it. The small cell also mixes the valleys, so the conduction edge can lie 0.3 eV above the cell's lowest level, and is then uncertain by about 0.1.", "definition": "A barrier is the step in energy that a carrier meets in passing from the first layer into the second, as the mean of the superlattice's two interfaces. For electrons it is the second layer's conduction edge less the first's, and for holes the first layer's valence edge less the second's.", "barriers_eV": {"HSE06": {"electrons": -0.119, "holes": 1.338}, "HSE06 with spin–orbit coupling": {"electrons": -0.119, "holes": 1.388}}, "alignment_as_calculated": "of type II, with electrons in the second layer and holes in the first, whose edges lie 0.60 eV apart (within the method's error of touching), though its smaller barrier is near enough to zero for the method's error to change the type", "first_layer": {"material": "Si0.03125Ge0.96875", "cell": "one special quasirandom structure of 32 atoms", "unstrained_a_by_Vegards_law_A": 5.643, "mean_strain_in_plane_percent": 0.14, "strain_along_growth_axis_percent": -0.04, "mean_tensile_stress_in_plane_GPa": 0.2, "mean_bond_lengths_A": {"Ge–Ge": 2.448, "Si–Ge": 2.409}, "band_gap_eV": {"HSE06": 0.808, "HSE06 with spin–orbit coupling": 0.72}, "HSE06_valleys_above_conduction_edge_eV": {"L": [0.0, 0.0, 0.02, 0.02], "Γ": [0.15], "Δ": [0.23, 0.23, 0.23], "X": [0.4, 0.4, 0.39]}, "splitting_of_top_two_valence_bands_from_its_parents_under_this_strain_eV": 0.011, "small_cells_own_highest_level_above_the_valence_edge_eV": 0.0, "structure_before_relaxing": {"cell_A": [[7.992, 0.0, 0.0], [0.0, 11.302, 0.0], [0.0, 0.0, 7.974]], "symbols": ["Si", "Ge", "Ge", "Ge", "Ge", "Ge", "Ge", "Ge", "Ge", "Ge", "Ge", "Ge", "Ge", "Ge", "Ge", "Ge", "Ge", "Ge", "Ge", "Ge", "Ge", "Ge", "Ge", "Ge", "Ge", "Ge", "Ge", "Ge", "Ge", "Ge", "Ge", "Ge"], "positions_A": [[0.0, 0.0, 0.997], [0.0, 1.413, 2.99], [1.998, 2.826, 2.99], [1.998, 4.238, 0.997], [0.0, 0.0, 4.984], [0.0, 1.413, 6.977], [1.998, 2.826, 6.977], [1.998, 4.238, 4.984], [0.0, 5.651, 0.997], [0.0, 7.064, 2.99], [1.998, 8.476, 2.99], [1.998, 9.889, 0.997], [0.0, 5.651, 4.984], [0.0, 7.064, 6.977], [1.998, 8.476, 6.977], [1.998, 9.889, 4.984], [3.996, 0.0, 0.997], [3.996, 1.413, 2.99], [5.994, 2.826, 2.99], [5.994, 4.238, 0.997], [3.996, 0.0, 4.984], [3.996, 1.413, 6.977], [5.994, 2.826, 6.977], [5.994, 4.238, 4.984], [3.996, 5.651, 0.997], [3.996, 7.064, 2.99], [5.994, 8.476, 2.99], [5.994, 9.889, 0.997], [3.996, 5.651, 4.984], [3.996, 7.064, 6.977], [5.994, 8.476, 6.977], [5.994, 9.889, 4.984]]}, "structure_after_relaxing": {"cell_A": [[7.992, 0.0, 0.0], [0.0, 11.302, 0.0], [0.0, 0.0, 7.977]], "symbols": ["Si", "Ge", "Ge", "Ge", "Ge", "Ge", "Ge", "Ge", "Ge", "Ge", "Ge", "Ge", "Ge", "Ge", "Ge", "Ge", "Ge", "Ge", "Ge", "Ge", "Ge", "Ge", "Ge", "Ge", "Ge", "Ge", "Ge", "Ge", "Ge", "Ge", "Ge", "Ge"], "positions_A": [[-0.0, -0.001, 0.997], [-0.0, 1.39, 2.964], [1.993, 2.818, 2.987], [1.998, 4.239, 0.997], [0.0, -0.001, 4.986], [-0.0, 1.39, 7.008], [1.993, 2.818, 6.984], [1.993, 4.232, 4.986], [0.0, 5.65, 0.997], [-0.0, 7.065, 2.992], [1.993, 8.483, 2.987], [1.97, 9.913, 0.997], [-0.0, 5.65, 4.986], [0.0, 7.065, 6.98], [1.993, 8.483, 6.985], [1.997, 9.89, 4.986], [3.996, -0.001, 0.997], [3.996, 1.414, 2.991], [5.999, 2.818, 2.987], [5.994, 4.239, 0.997], [3.996, -0.0, 4.986], [3.996, 1.414, 6.981], [5.999, 2.818, 6.984], [5.999, 4.232, 4.986], [3.996, 5.651, 0.997], [3.996, 7.071, 2.988], [5.998, 8.483, 2.987], [6.021, 9.913, 0.997], [3.996, 5.65, 4.986], [3.996, 7.071, 6.984], [5.998, 8.483, 6.985], [5.994, 9.89, 4.986]]}}, "second_layer": {"material": "AlAs0.5625P0.4375", "cell": "one special quasirandom structure of 32 atoms", "unstrained_a_by_Vegards_law_A": 5.577, "mean_strain_in_plane_percent": 1.33, "strain_along_growth_axis_percent": -0.78, "mean_tensile_stress_in_plane_GPa": 2.3, "mean_bond_lengths_A": {"Al–As": 2.459, "Al–P": 2.394}, "band_gap_eV": {"HSE06": 2.026, "HSE06 with spin–orbit coupling": 1.989}, "HSE06_valleys_above_conduction_edge_eV": {"X": [0.0, 0.0, 0.03], "Δ": [0.15, 0.15, 0.17], "L": [0.86, 0.86, 1.04, 1.04], "Γ": [1.09]}, "splitting_of_top_two_valence_bands_from_its_parents_under_this_strain_eV": 0.122, "small_cells_own_highest_level_above_the_valence_edge_eV": 0.007, "structure_before_relaxing": {"cell_A": [[7.992, 0.0, 0.0], [0.0, 11.302, 0.0], [0.0, 0.0, 7.825]], "symbols": ["Al", "As", "Al", "As", "Al", "P", "Al", "As", "Al", "As", "Al", "As", "Al", "P", "Al", "P", "Al", "As", "Al", "As", "Al", "As", "Al", "P", "Al", "As", "Al", "P", "Al", "P", "Al", "P"], "positions_A": [[0.0, 0.0, 0.978], [0.0, 1.413, 2.934], [1.998, 2.826, 2.934], [1.998, 4.238, 0.978], [0.0, 0.0, 4.891], [0.0, 1.413, 6.847], [1.998, 2.826, 6.847], [1.998, 4.238, 4.891], [0.0, 5.651, 0.978], [0.0, 7.064, 2.934], [1.998, 8.476, 2.934], [1.998, 9.889, 0.978], [0.0, 5.651, 4.891], [0.0, 7.064, 6.847], [1.998, 8.476, 6.847], [1.998, 9.889, 4.891], [3.996, 0.0, 0.978], [3.996, 1.413, 2.934], [5.994, 2.826, 2.934], [5.994, 4.238, 0.978], [3.996, 0.0, 4.891], [3.996, 1.413, 6.847], [5.994, 2.826, 6.847], [5.994, 4.238, 4.891], [3.996, 5.651, 0.978], [3.996, 7.064, 2.934], [5.994, 8.476, 2.934], [5.994, 9.889, 0.978], [3.996, 5.651, 4.891], [3.996, 7.064, 6.847], [5.994, 8.476, 6.847], [5.994, 9.889, 4.891]]}, "structure_after_relaxing": {"cell_A": [[7.992, 0.0, 0.0], [0.0, 11.302, 0.0], [0.0, 0.0, 7.826]], "symbols": ["Al", "As", "Al", "As", "Al", "P", "Al", "As", "Al", "As", "Al", "As", "Al", "P", "Al", "P", "Al", "As", "Al", "As", "Al", "As", "Al", "P", "Al", "As", "Al", "P", "Al", "P", "Al", "P"], "positions_A": [[-0.049, -0.01, 0.93], [-0.015, 1.396, 2.948], [1.996, 2.815, 2.936], [1.991, 4.259, 0.956], [-0.003, -0.054, 4.937], [-0.016, 1.394, 6.832], [1.954, 2.761, 6.844], [1.992, 4.26, 4.912], [-0.002, 5.701, 0.933], [-0.015, 7.095, 2.949], [1.992, 8.504, 2.983], [1.99, 9.886, 0.956], [-0.048, 5.656, 4.935], [-0.014, 7.097, 6.832], [1.998, 8.425, 6.801], [1.99, 9.885, 4.916], [4.046, -0.046, 0.969], [4.011, 1.396, 2.95], [5.996, 2.861, 2.984], [6.0, 4.257, 0.958], [3.998, -0.09, 4.902], [4.01, 1.401, 6.833], [6.036, 2.807, 6.801], [6.001, 4.258, 4.914], [3.998, 5.692, 0.927], [4.011, 7.094, 2.949], [6.001, 8.548, 2.937], [6.002, 9.883, 0.955], [4.045, 5.647, 4.941], [4.01, 7.096, 6.832], [5.994, 8.469, 6.843], [6.001, 9.885, 4.913]]}}, "superlattice_before_relaxing": {"cell_A": [[7.992, 0.0, 0.0], [0.0, 11.302, 0.0], [0.0, 0.0, 31.606]], "symbols": ["Si", "Ge", "Ge", "Ge", "Ge", "Ge", "Ge", "Ge", "Ge", "Ge", "Ge", "Ge", "Ge", "Ge", "Ge", "Ge", "Ge", "Ge", "Ge", "Ge", "Ge", "Ge", "Ge", "Ge", "Ge", "Ge", "Ge", "Ge", "Ge", "Ge", "Ge", "Ge", "Si", "Ge", "Ge", "Ge", "Ge", "Ge", "Ge", "Ge", "Ge", "Ge", "Ge", "Ge", "Ge", "Ge", "Ge", "Ge", "Ge", "Ge", "Ge", "Ge", "Ge", "Ge", "Ge", "Ge", "Ge", "Ge", "Ge", "Ge", "Ge", "Ge", "Ge", "Ge", "Al", "As", "Al", "As", "Al", "P", "Al", "As", "Al", "As", "Al", "As", "Al", "P", "Al", "P", "Al", "As", "Al", "As", "Al", "As", "Al", "P", "Al", "As", "Al", "P", "Al", "P", "Al", "P", "Al", "As", "Al", "As", "Al", "P", "Al", "As", "Al", "As", "Al", "As", "Al", "P", "Al", "P", "Al", "As", "Al", "As", "Al", "As", "Al", "P", "Al", "As", "Al", "P", "Al", "P", "Al", "P"], "positions_A": [[7.992, 11.301, 0.997], [-0.0, 1.39, 2.964], [1.993, 2.818, 2.987], [1.998, 4.239, 0.997], [0.0, 11.301, 4.986], [7.992, 1.39, 7.008], [1.993, 2.818, 6.984], [1.993, 4.232, 4.986], [0.0, 5.65, 0.997], [7.992, 7.065, 2.992], [1.993, 8.483, 2.987], [1.97, 9.913, 0.997], [7.992, 5.65, 4.986], [0.0, 7.065, 6.98], [1.993, 8.483, 6.985], [1.997, 9.89, 4.986], [3.996, 11.301, 0.997], [3.996, 1.414, 2.991], [5.999, 2.818, 2.987], [5.994, 4.239, 0.997], [3.996, 11.302, 4.986], [3.996, 1.414, 6.981], [5.999, 2.818, 6.984], [5.999, 4.232, 4.986], [3.996, 5.651, 0.997], [3.996, 7.071, 2.988], [5.998, 8.483, 2.987], [6.021, 9.913, 0.997], [3.996, 5.65, 4.986], [3.996, 7.071, 6.984], [5.998, 8.483, 6.985], [5.994, 9.89, 4.986], [7.992, 11.301, 8.975], [-0.0, 1.39, 10.941], [1.993, 2.818, 10.965], [1.998, 4.239, 8.975], [0.0, 11.301, 12.963], [7.992, 1.39, 14.985], [1.993, 2.818, 14.962], [1.993, 4.232, 12.963], [0.0, 5.65, 8.975], [7.992, 7.065, 10.969], [1.993, 8.483, 10.965], [1.97, 9.913, 8.975], [7.992, 5.65, 12.963], [0.0, 7.065, 14.957], [1.993, 8.483, 14.962], [1.997, 9.89, 12.963], [3.996, 11.301, 8.975], [3.996, 1.414, 10.968], [5.999, 2.818, 10.965], [5.994, 4.239, 8.975], [3.996, 11.302, 12.963], [3.996, 1.414, 14.958], [5.999, 2.818, 14.962], [5.999, 4.232, 12.963], [3.996, 5.651, 8.975], [3.996, 7.071, 10.965], [5.998, 8.483, 10.965], [6.021, 9.913, 8.975], [3.996, 5.65, 12.963], [3.996, 7.071, 14.961], [5.998, 8.483, 14.962], [5.994, 9.89, 12.963], [7.943, 11.292, 16.885], [7.977, 1.396, 18.903], [1.996, 2.815, 18.891], [1.991, 4.259, 16.911], [7.989, 11.248, 20.892], [7.976, 1.394, 22.786], [1.954, 2.761, 22.799], [1.992, 4.26, 20.866], [7.989, 5.701, 16.888], [7.977, 7.095, 18.904], [1.992, 8.504, 18.938], [1.99, 9.886, 16.911], [7.944, 5.656, 20.889], [7.978, 7.097, 22.786], [1.998, 8.425, 22.756], [1.99, 9.885, 20.871], [4.046, 11.256, 16.924], [4.011, 1.396, 18.905], [5.996, 2.861, 18.939], [6.0, 4.257, 16.913], [3.998, 11.212, 20.856], [4.01, 1.401, 22.788], [6.036, 2.807, 22.756], [6.001, 4.258, 20.869], [3.998, 5.692, 16.882], [4.011, 7.094, 18.903], [6.001, 8.548, 18.891], [6.002, 9.883, 16.909], [4.045, 5.647, 20.896], [4.01, 7.096, 22.786], [5.994, 8.469, 22.798], [6.001, 9.885, 20.868], [7.943, 11.292, 24.711], [7.977, 1.396, 26.729], [1.996, 2.815, 26.716], [1.991, 4.259, 24.736], [7.989, 11.248, 28.718], [7.976, 1.394, 30.612], [1.954, 2.761, 30.625], [1.992, 4.26, 28.692], [7.989, 5.701, 24.714], [7.977, 7.095, 26.729], [1.992, 8.504, 26.764], [1.99, 9.886, 24.737], [7.944, 5.656, 28.715], [7.978, 7.097, 30.612], [1.998, 8.425, 30.582], [1.99, 9.885, 28.696], [4.046, 11.256, 24.749], [4.011, 1.396, 26.73], [5.996, 2.861, 26.764], [6.0, 4.257, 24.739], [3.998, 11.212, 28.682], [4.01, 1.401, 30.613], [6.036, 2.807, 30.581], [6.001, 4.258, 28.695], [3.998, 5.692, 24.707], [4.011, 7.094, 26.729], [6.001, 8.548, 26.717], [6.002, 9.883, 24.735], [4.045, 5.647, 28.721], [4.01, 7.096, 30.612], [5.994, 8.469, 30.624], [6.001, 9.885, 28.693]]}, "superlattice_after_relaxing": {"cell_A": [[7.992, 0.0, 0.0], [0.0, 11.302, 0.0], [0.0, 0.0, 31.606]], "symbols": ["Si", "Ge", "Ge", "Ge", "Ge", "Ge", "Ge", "Ge", "Ge", "Ge", "Ge", "Ge", "Ge", "Ge", "Ge", "Ge", "Ge", "Ge", "Ge", "Ge", "Ge", "Ge", "Ge", "Ge", "Ge", "Ge", "Ge", "Ge", "Ge", "Ge", "Ge", "Ge", "Si", "Ge", "Ge", "Ge", "Ge", "Ge", "Ge", "Ge", "Ge", "Ge", "Ge", "Ge", "Ge", "Ge", "Ge", "Ge", "Ge", "Ge", "Ge", "Ge", "Ge", "Ge", "Ge", "Ge", "Ge", "Ge", "Ge", "Ge", "Ge", "Ge", "Ge", "Ge", "Al", "As", "Al", "As", "Al", "P", "Al", "As", "Al", "As", "Al", "As", "Al", "P", "Al", "P", "Al", "As", "Al", "As", "Al", "As", "Al", "P", "Al", "As", "Al", "P", "Al", "P", "Al", "P", "Al", "As", "Al", "As", "Al", "P", "Al", "As", "Al", "As", "Al", "As", "Al", "P", "Al", "P", "Al", "As", "Al", "As", "Al", "As", "Al", "P", "Al", "As", "Al", "P", "Al", "P", "Al", "P"], "positions_A": [[7.989, 11.348, 0.976], [0.001, 1.493, 2.911], [1.992, 2.932, 2.973], [1.988, 4.272, 0.932], [-0.0, 11.397, 4.939], [7.991, 1.478, 6.97], [1.992, 2.908, 6.976], [1.994, 4.32, 4.98], [-0.001, 5.708, 0.994], [7.993, 7.167, 2.962], [1.99, 8.589, 2.97], [1.954, 9.926, 0.923], [7.992, 5.737, 4.952], [-0.0, 7.156, 6.948], [1.993, 8.576, 6.969], [1.998, 9.984, 4.972], [3.998, 11.296, 1.043], [3.995, 1.516, 2.963], [6.0, 2.928, 2.962], [6.003, 4.274, 0.921], [3.996, 11.399, 4.96], [3.996, 1.505, 6.958], [5.999, 2.909, 6.971], [5.998, 4.32, 4.971], [3.996, 5.692, 0.979], [3.994, 7.172, 2.943], [6.002, 8.584, 2.972], [6.038, 9.928, 0.93], [3.996, 5.741, 4.945], [3.996, 7.164, 6.948], [5.999, 8.577, 6.974], [5.994, 9.983, 4.973], [7.991, 11.395, 8.94], [0.0, 1.483, 10.902], [1.992, 2.917, 10.958], [1.998, 4.333, 8.963], [-0.0, 11.409, 12.924], [7.983, 1.434, 14.972], [1.999, 2.838, 14.899], [1.996, 4.341, 12.959], [-0.0, 5.746, 8.946], [7.993, 7.157, 10.943], [1.993, 8.578, 10.957], [1.969, 10.005, 8.962], [7.989, 5.763, 12.946], [-0.004, 7.103, 14.988], [1.999, 8.504, 14.904], [1.998, 9.995, 12.957], [3.996, 11.393, 8.95], [3.995, 1.509, 10.938], [6.0, 2.914, 10.955], [5.994, 4.332, 8.96], [3.996, 11.41, 12.933], [4.005, 1.433, 14.977], [5.992, 2.855, 14.895], [5.996, 4.344, 12.95], [3.996, 5.746, 8.942], [3.995, 7.166, 10.933], [5.999, 8.575, 10.971], [6.023, 10.004, 8.972], [3.998, 5.763, 12.936], [4.0, 7.1, 14.985], [5.994, 8.531, 14.947], [5.994, 9.997, 12.972], [7.938, 11.229, 16.928], [7.975, 1.303, 18.963], [1.997, 2.704, 18.917], [1.999, 4.182, 16.96], [7.988, 11.159, 20.938], [7.976, 1.313, 22.824], [1.953, 2.68, 22.811], [1.991, 4.177, 20.876], [7.992, 5.615, 16.944], [7.975, 7.011, 18.954], [1.995, 8.409, 18.966], [1.999, 9.85, 16.968], [7.944, 5.573, 20.929], [7.978, 7.015, 22.82], [1.998, 8.342, 22.776], [1.989, 9.8, 20.892], [4.05, 11.229, 16.922], [4.013, 1.304, 18.948], [5.995, 2.755, 18.976], [5.993, 4.186, 16.974], [3.998, 11.122, 20.89], [4.009, 1.32, 22.813], [6.036, 2.723, 22.775], [6.002, 4.176, 20.891], [3.996, 5.619, 16.948], [4.012, 7.011, 18.967], [5.997, 8.459, 18.915], [5.993, 9.833, 16.953], [4.045, 5.561, 20.941], [4.01, 7.014, 22.823], [5.994, 8.384, 22.814], [6.002, 9.8, 20.888], [7.943, 11.21, 24.744], [7.977, 1.314, 26.765], [1.996, 2.729, 26.72], [1.991, 4.176, 24.746], [7.99, 11.147, 28.744], [7.984, 1.303, 30.649], [1.945, 2.708, 30.64], [1.99, 4.172, 28.684], [7.99, 5.617, 24.74], [7.977, 7.014, 26.751], [1.993, 8.419, 26.765], [1.991, 9.807, 24.748], [7.947, 5.558, 28.727], [7.985, 7.017, 30.607], [1.993, 8.375, 30.596], [1.991, 9.799, 28.685], [4.045, 11.175, 24.772], [4.012, 1.316, 26.754], [5.997, 2.776, 26.769], [6.001, 4.176, 24.751], [3.997, 11.115, 28.695], [4.002, 1.346, 30.605], [6.045, 2.745, 30.597], [6.003, 4.169, 28.689], [3.998, 5.607, 24.736], [4.011, 7.01, 26.755], [6.0, 8.464, 26.707], [6.002, 9.805, 24.738], [4.043, 5.551, 28.741], [4.003, 7.027, 30.612], [6.0, 8.388, 30.594], [6.001, 9.798, 28.666]]}, "run_times": ["r²SCAN+rVV10 relaxation of a strained layer in VASP, 2 runs (32 atoms): 943 to 2,545 s each on 16 vCPUs (AMD EPYC, Intel Xeon).", "r²SCAN and HSE06 levels of a strained layer in VASP, 2 runs (32 atoms): 531 to 3,695 s each on 16 vCPUs (AMD EPYC).", "r²SCAN levels of a strained layer, without and with spin–orbit coupling, in VASP, 2 runs (32 atoms): 332 to 859 s each on 16 vCPUs (AMD EPYC, Intel Xeon).", "r²SCAN relaxation of the superlattice in VASP (128 atoms): 1,301 s on 60 vCPUs (Intel Xeon)."]}